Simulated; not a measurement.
{"formula": "Cr6BC3", "space_group": "Amm2", "property": "Bader charges", "method": {"name": "r²SCAN, with Bader's analysis of the density", "program": "our DFT code", "known_error": "In our tests on over 100 crystals, our DFT code's and VASP's mean charges of an element differed by 0.01 e in the median, and by about 0.3 e at most, in perchlorates, where our DFT code's match a calculation with all the electrons."}, "notes": ["Sites are numbered by element in the order of the structure's list, and are given only where an element's atoms differ by 0.05 e or more.", "A Bader charge is not an oxidation state: in a salt it's usually smaller, and in an alloy it also counts how the atoms share the space.", "Our own script averages the atoms' charges, and gives any maximum of the density on a bond between two like atoms of a non-metal or metalloid to those atoms.", "Electrons between the atoms, as in an electride, count as an atom's unless the density has a maximum there.", "The remaining notes are on the crystal's structure and ground state.", "r²SCAN puts the magnetic metals Cr, Fe and Co too low in energy beside many of their compounds, so one that has been made can seem unstable, most of all where that element is among its competing phases.", "r²SCAN can give a metal moments that are too large, or that the real one lacks, and can choose the wrong order."], "values": {"mean_charges_e": {"Cr": 0.97, "B": -1.18, "C": -1.55}, "charges_of_unlike_sites_e": {"Cr1": 0.93, "Cr2": 1.11, "Cr3": 0.9, "Cr4": 1.0}, "mean_basin_volumes_Å3": {"Cr": 8.9, "B": 10.0, "C": 9.6}}, "structure": {"cell": {"a": 7.039, "b": 2.846, "c": 9.208}, "sites": [["Cr", "2a", 0, 0, 0], ["Cr", "2b", 0.5, 0, 0.1888], ["Cr", "4c", 0.1847, 0, 0.7232], ["Cr", "4c", 0.3154, 0, 0.4433], ["B", "2a", 0, 0, 0.3393], ["C", "2b", 0.5, 0, 0.8299], ["C", "4c", 0.2587, 0, 0.085]], "relaxed_in": "r²SCAN", "starting_structure": "a calculated one from the Materials Project"}, "ground_state": {"method": "r²SCAN", "program": "our DFT code", "energy_above_hull_meV_per_atom": 41, "magnetic_order": "antiferromagnetic"}, "run_times": {"this_property": ["Our DFT code, r²SCAN single point with Bader charges (20 atoms, 480 k-points, spin-polarised): 1.8 min on 16 vCPUs (AMD EPYC)."]}}